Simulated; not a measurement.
{"formula": "Pb2CdRuO6", "space_group": "P2_1/c", "property": "relaxed structure and formation energy", "method": {"name": "r²SCAN", "program": "dft", "known_error": "On oxides and halides in our tests, it missed measured formation enthalpies by 0.07 eV per atom and volumes by 1% on average. Its competing phases and elements may have used any of our builds. Put on one zero, their energies agreed within 0.13 meV per atom in nine of ten, but about one magnetic run in fifty ended in another state."}, "notes": ["A learned potential took the relaxation's first steps, and DFT finished it. No distortion of lower symmetry was looked for, except any that an order of spins or orbitals brings, so the crystal may be unstable against one.", "The values with spin–orbit coupling rest on a further run, with no atom moved and the spins started along c. All the others leave it out. In our tests on four compounds of Pb, formation energies lay 0.12 eV per atom below measured enthalpies on average without the coupling, and 0.03 below with it.", "The hull is built from a list of measured and predicted phases of these elements, in the same method. Most of those were relaxed by a learned potential and then loosely by DFT, which in a few left the potential's cell as it was.", "In our tests the cohesive energies of 22 transition metals missed by 0.4 eV per atom on average, and a compound carries its elements' errors in proportion.", "Without spin–orbit coupling, which lowers free atoms of Tl, Pb, Bi and Po, the cohesive energy is too high.", "The states at the Fermi level are averaged over about 0.1 eV.", "A label such as O1 counts that element's sites, in the structure's order.", "The formation energy is relative to fcc Pb, hcp Cd, hcp Ru and O₂ molecules.", "Our list of phases has no other structure of this formula, so none was compared.", "Without a U, r²SCAN can turn an insulating oxide or halide with moments into a metal.", "The magnetic orders were compared without spin–orbit coupling, which is strong on Ru, and can change which is lowest.", "r²SCAN can give a metal moments that are too large, or that the real one lacks, and can choose the wrong order."], "caution": "Some of these results are doubtful; see the notes after them.", "structure": {"cell": {"a": 5.625, "b": 5.898, "c": 9.822, "beta": 124.48}, "sites": [["Pb", "4e", 0.2328, 0.0447, 0.7423], ["Cd", "2a", 0, 0, 0], ["Ru", "2d", 0.5, 0, 0.5], ["O", "4e", 0.1758, 0.1774, 0.4605], ["O", "4e", 0.2616, 0.7317, 0.4385], ["O", "4e", 0.3716, 0.0482, 0.272]], "relaxed_in": "r²SCAN", "before_relaxation": {"source": "a calculated one from the Alexandria database", "space_group": "P2_1/c", "cell": {"a": 5.694, "b": 5.981, "c": 9.942, "beta": 124.42}, "sites": [["Pb", "4e", 0.2301, 0.0453, 0.7404], ["Cd", "2a", 0, 0, 0], ["Ru", "2d", 0.5, 0, 0.5], ["O", "4e", 0.1734, 0.176, 0.4598], ["O", "4e", 0.258, 0.7324, 0.4329], ["O", "4e", 0.3774, 0.0549, 0.2732]]}}, "values": {"formation_energy_eV_per_atom": -1.174, "energy_above_hull_meV_per_atom": 39, "cohesive_energy_eV_per_atom": 4.18, "band_gap_eV": 0.0, "states_at_fermi_level_per_eV_per_atom": 0.17, "unenhanced_sommerfeld_coefficient_mJ_per_K2_per_mol_of_atoms": 0.4, "density_g_per_cm3": 8.95, "volume_Å3_per_atom": 13.43, "magnetic_order": "ferromagnetic", "kind_of_order_is_decided_in_this_method": false, "net_moment_μB_per_formula_unit": 2.0, "formation_energy_with_spin_orbit_eV_per_atom": -1.112, "band_gap_with_spin_orbit_eV": 0.0, "states_at_fermi_level_with_spin_orbit_per_eV_per_atom": 0.17, "dimensions_of_bonding": 3, "is_polar": false, "nearest_neighbours_Å": {"Ru–O": 1.94, "Cd–O": 2.28, "Pb–O": 2.37}, "neighbours": {"Pb": "8 O at 2.37 to 3.01 Å [1 more O at 3.37 Å]", "Cd": "6 O (2 at 2.28, 2 at 2.29 and 2 at 2.32 Å) [CdO₆ octahedron, angles 84 to 96°]", "Ru": "6 O (4 at 1.94 and 2 at 1.95 Å) [RuO₆ octahedron]", "O1": "1 Ru at 1.94 Å, 1 Cd at 2.28 Å and 3 Pb (1 at 2.40, 1 at 2.72 and 1 at 2.86 Å)", "O2": "1 Ru at 1.94 Å, 1 Cd at 2.32 Å and 3 Pb (1 at 2.46, 1 at 2.65 and 1 at 3.01 Å)", "O3": "1 Ru at 1.95 Å, 1 Cd at 2.29 Å and 2 Pb at 2.37 and 2.49 Å"}, "shortest_distances_of_other_pairs_Å": {"Pb–Cd": 3.33, "Pb–Ru": 3.4, "Pb–Pb": 3.96}, "lowest_mixture_of_other_formulas": [{"formula": "Pb4Ru4O13", "space_group": "F-43m", "share_of_atoms": 0.525, "formation_energy_eV_per_atom": -1.261, "structure_is_from": "the Materials Project"}, {"formula": "PbCd2O4", "space_group": "Pbam", "share_of_atoms": 0.263, "formation_energy_eV_per_atom": -1.175, "structure_is_from": "the Materials Project"}, {"formula": "PbCdO3", "space_group": "R-3", "share_of_atoms": 0.125, "formation_energy_eV_per_atom": -1.124, "structure_is_by_analogy": true}, {"formula": "Pb3O4", "space_group": "P4_2/mbc", "share_of_atoms": 0.087, "formation_energy_eV_per_atom": -1.166, "structure_is_from": "the Materials Project"}], "energy_above_that_mixture_meV_per_atom": 39}, "notes_on_the_results": {"notes": ["Through its 8 O, Pb shares faces with 1 Cd and 1 Ru, edges with 4 Pb, 2 Cd and 2 Ru, and corners with 6 Pb, 1 Cd and 1 Ru. Through its 6 O, Cd shares faces with 2 Pb, edges with 4 Pb, and corners with 2 Pb and 6 Ru. Through its 6 O, Ru shares faces with 2 Pb, edges with 4 Pb, and corners with 2 Pb and 6 Cd.", "The magnetic order is undecided, since the lowest states are too close to rank with confidence.", "It has no gap, as the valence and conduction bands overlap, by at least 0.58 eV.", "With spin–orbit coupling it has no gap, as the valence and conduction bands, of both spins together, overlap by at least 0.57 eV. Without it there is none, as they overlap by at least 0.58 eV. The two overlaps come from different k-points, so a change in them needn't all be the coupling's."]}, "run_times": {"relaxation_and_ground_state": ["The learned potential PET-MAD, first guess at the structure, which DFT may not use (20 atoms): 11 s on 4 vCPUs (AMD EPYC).", "r²SCAN single point, 2 runs (20 atoms): 18 s (96 k-points, light settings) and 28 s (36 k-points, spin-polarised) on 4 vCPUs (Intel Xeon).", "r²SCAN single point, 16 runs (spin-polarised): from 7 s (20 atoms, 100 k-points, light settings) to 3.3 min (40 atoms, 180 k-points) on 16 vCPUs, summing to 12 min.", "r²SCAN relaxation, 3 runs (spin-polarised): from 49 s (20 atoms, 150 k-points, 7 steps) to 72 s (40 atoms, 80 k-points, 8 steps) on 16 vCPUs, summing to 2.9 min.", "r²SCAN single point with band energies, 4 runs (20 atoms, 360 k-points, spin-polarised): from 23 s (bands at 25 k-points) to 99 s (bands at 226 k-points) on 16 vCPUs, summing to 3.5 min.", "r²SCAN single point with density of states (20 atoms, 80 k-points, 640-point k-mesh for the density of states, spin-polarised): 44 s on 16 vCPUs (Intel Xeon).", "r²SCAN+SOC single point with density of states (20 atoms, 80 k-points, 640-point k-mesh for the density of states): 61 s on 16 vCPUs (AMD EPYC).", "r²SCAN+SOC single point with band energies (20 atoms, 80 k-points, bands at 18 k-points): 23 s on 16 vCPUs (AMD EPYC).", "Together these used 5.5 vCPU-hours."]}}